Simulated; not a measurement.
{"formula": "Tl3Pb2NpSe6", "space_group": "C2/m", "property": "effective masses", "method": {"name": "r²SCAN+rVV10 without spin–orbit coupling or phonons, as the bare bands' conductivity masses, averaged over each edge's carriers at 300 K", "program": "The DFT code and BoltzTraP2 26.3.1", "known_error": "We have no test on magnets or on f bands, whose masses depend strongly on the functional."}, "notes": ["A carrier's mass is the harmonic mean over directions.", "The distance to the next band is the least at one k-point, among the states within 0.1 eV of the edge.", "The masses are averaged over magnetic domains.", "The moments are held in their order, which a real crystal may have lost at 300 K. Another order, even of nearly the same energy, can halve or double a heavy mass.", "In reality an actinide's 5f bands are much changed by spin–orbit coupling and by correlation, which are left out, so the figures for any edge that is made of them are only a rough guide.", "The remaining notes are on the crystal's structure and ground state.", "A partly filled 5f shell has several states in r²SCAN, and a calculation can end in one that is up to 0.1 eV per atom above the lowest, with another gap and another ranking of the magnetic orders.", "The ground state's moments on neptunium are the spins alone, without the orbital moments that spin–orbit coupling brings. The real moments on neptunium, and their order, may be quite different, or they may vanish.", "r²SCAN puts the filled 5f levels of neptunium too high and the empty ones too low, so the real gap may be much wider than r²SCAN's.", "r²SCAN+rVV10 can choose the wrong magnetic order, or give one to a crystal that really has none."], "caution": "The crystal's structure or ground state is in some doubt; see the notes after the results.", "structure": {"cell": {"a": 7.51, "b": 12.854, "c": 7.798, "beta": 108.42}, "sites": [["Tl", "2a", 0, 0, 0], ["Tl", "4g", 0, 0.3269, 0], ["Pb", "4h", 0, 0.1638, 0.5], ["Np", "2d", 0, 0.5, 0.5], ["Se", "4i", 0.2714, 0, 0.7259], ["Se", "8j", 0.2221, 0.3472, 0.7118]], "relaxed_in": "r²SCAN+rVV10", "starting_structure": "a calculated one from the Alexandria database"}, "values": {"electron_mass_mₑ": 1.7, "electron_masses_by_direction_mₑ": {"along b": 1.0, "at 10° from [101]": 1.6, "at 12° from [10−1]": 8.0}, "electron_density_of_states_mass_mₑ": 2.4, "effective_density_of_conduction_states_at_300_K_per_cm3": 9.5e+19, "distance_to_the_next_conduction_band_of_its_spin_eV": 0.06, "hole_mass_mₑ": 1.5, "hole_masses_by_direction_mₑ": {"at 18° from the normal to the bc plane": 1.2, "at 18° from c": 1.4, "along b": 2.4}, "hole_density_of_states_mass_mₑ": 3.4, "effective_density_of_valence_states_at_300_K_per_cm3": 1.6e+20, "distance_to_the_next_valence_band_of_its_spin_eV": 0.0}, "ground_state": {"method": "r²SCAN+rVV10", "program": "dft", "energy_above_hull_meV_per_atom": 21, "magnetic_order": "antiferromagnetic"}, "notes_on_the_results": {"notes": ["The magnetic cell is twice as large as the crystal's primitive cell. That folds the bands, so the next band can be the same one, brought from another wavevector.", "The remaining notes are on the crystal's structure and ground state.", "In its magnetic order, a distortion shifts atoms by up to 0.02 Å, which is averaged out in the structure that is given.", "The ground state's band edges weren't searched for again with spin–orbit coupling, so its gap with that may be too wide."]}, "run_times": {"this_property": ["r²SCAN+rVV10 single point with band energies, 6 runs (24 atoms, 75 k-points, spin-polarised): from 8.0 min (bands at 46 k-points) to 17 min (bands at 266 k-points) on 16 vCPUs (Intel Xeon), summing to 76 min.", "BoltzTraP2, band interpolation and Boltzmann transport (24 atoms, 18 bands, 589 irreducible k-points): 24 s on 4 vCPUs (AMD EPYC).", "Together these used 20 vCPU-hours."]}}